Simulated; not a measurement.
{"step": "SiH3N(CH3)2* → N(CH3)2* + SiH3*", "covered_by": "Me-amd*, 4 in the cell, or 2.7 a nm²", "abbreviations": {"Me-amd": "N,N'-dimethylacetamidinate, C4H9N2"}, "face": "CoSi₂(111)", "about": "Part of a network of reactions for the thermal atomic layer deposition of CoSi2 on itself. The slab was cut from the crystal at rev-vdW-DF2's lattice (a = 5.349 Å), and is 10.7 Å thick, with its lowest 50% of atoms held and Si outermost. In rev-vdW-DF2 it had the lowest surface energy of 18 endings of 9 low-index faces that aren't polar, each in its smallest cell, at chemical potentials midway between those of the film's equilibria with its two neighbouring solids. In rev-vdW-DF2's tests of this slab with Cl, CO and an adatom, a finer k-mesh than the energies' moved an energy of adsorption by up to 0.02 eV (1.6%), a wider cell (where the site was the same) by 0.01 eV (1.2%), and more held layers by 0.09 eV (7.5%), where the percentages are of those energies' mean size.", "method": "Plane-wave PAW DFT in our DFT code. rev-vdW-DF2 made the structures and vibrations, from starts that learned potentials proposed, and r²SCAN+rVV10, optB88-vdW and RPBE are single points on those structures. optB88-vdW is close kin to rev-vdW-DF2, so their agreement shows little. RPBE has no dispersion, so it binds large fragments too weakly, to the slab and to each other. A star marks what is adsorbed. Energies are electronic, with no zero-point energy unless they say so. PET-MAD ran with D3 dispersion. The slab is Co48Si96, with its lowest 72 atoms held, in a cell of 1.49 nm² by 27.5 Å, with a dipole correction. Its k-mesh is 2×2 shifted for structures and 3×3 shifted for energies, which are extrapolated from a Gaussian smearing of 0.2 eV. Each energy had a search for lower electronic states. rev-vdW-DF2's also tested for a magnet, and the other methods have spin only where it found one. In a bond or a structure the slab's atoms are marked (s) and the layer's (l), and z is from the slab's highest atom under the layer alone. Atoms count as bonded within 1.22 times the sum of their covalent radii plus 0.1 Å, and hollows of different stacking aren't told apart. Wavenumbers are with the slab held still, so by the reduced mass the stretch of a bond to one of its atoms is too low, by up to about half where that atom is much the lighter. The layer is held still too, so the stretch of a heavy atom's bond to one of its light atoms can be several times too low. The layer's copies are spectators, and whatever the equation names is added to them. Every structure has that same count, which stay whole on the slab but are arranged anew, and its energy is taken against the layer alone, as its own search arranged it, which needn't be the lowest way. What is added can squeeze the spectators into the rest of a small cell, which can cost more than on a wide face at this coverage. Only a metal atom that is added, bare or in a complex, may bond to spectators, and not if one of its ligands is their like. Any other bond to one counts as another species, and so as another step. Whether such a layer would form, or last at a process's temperature, isn't tested here. Each reactant and product is at its lowest found, in a cell of its own with the whole layer. But SiH3N(CH3)2* was sought by landing the free molecule, so a lower form may lie behind a barrier. A path may pass through such a form, and the values still count from the given one.", "the_layer_alone_in_rev-vdW-DF2": {"copies_by_their_bonds": {"N to 1 Co; N to 1 Si": 3, "N to 1 Co and 1 Si; N to 1 Si": 1}}, "search": "The learned potential PET-MAD began 18 scans and 40 guesses with the bonds half made, tried tops in 48 further arrangements of the spectators, and refined the lowest. DFT tried 1 of its lowest paths, and a lower one may exist. Moves between sites, of the spectators too, are taken to be faster than the step.", "known_errors": ["Against 15 barriers of small molecules on Ru, Rh, Ir and NiAl, derived from measurements (three are those of functionals that match molecular beams, one of them RPBE), the mean absolute error was 0.41 eV (46% of the mean size) in rev-vdW-DF2, 0.50 (55%) in r²SCAN+rVV10, 0.35 (39%) in optB88-vdW and 0.16 (18%) in RPBE. On average rev-vdW-DF2 put the 7 from the gas 0.56 eV (77%) too low, the 5 splittings on the surface 0.29 eV (31%) too low and the 3 recombinations 0.28 eV (22%) too high. In rev-vdW-DF2, 29 differences between them of over 0.2 eV (0.87 on average) were 58% off, and 86% had the right sign. So rev-vdW-DF2 missed our pass mark (0.2 eV and 25%, with differences under 50% off and 85% right in sign). RPBE met it. Trends between faces are barely tested. No measured case had a halogen, a precursor or a large ligand, or was on Mo or a silicide.", "That check is of clean faces. Among spectators only two values were checked, water's binding among O on Ru and CO's barrier to burning among O on Rh (with 0.44 of a layer, against the measured 0.5), and the mean absolute error was 0.18 eV (20% of the mean size) in rev-vdW-DF2, 0.33 (37%) in r²SCAN+rVV10, 0.18 (21%) in optB88-vdW and 0.27 (30%) in RPBE. These are too few for a pass.", "A lower arrangement may exist. A fragment that is no step's reactant has seldom had such a start.", "Of 161 random states and tops on covered faces, a search twice as long from another seed found one lower by over 0.1 eV for 29 (18%), by 1.12 eV at most, and only a higher one for 25. It found one for 1 of the 2 that had none.", "In 14 random cases with no spin in the narrower cells, VASP's r²SCAN+rVV10 gave the saddles' heights over their two ends within 0.008 eV of this program's on average (1.0% of their mean size), and 0.04 eV at worst."], "outcome": "On the lowest proposed path DFT couldn't converge this step's saddle, so the barrier is only an estimate, which may be too high or too low. The top is no stationary point: DFT relaxed it with its reacting coordinates held where PET-MAD's path was highest, and with springs on any other bond within the adsorbate that was about to part. ", "in_rev-vdW-DF2": {"apart": {"SiH3N(CH3)2*": "it lies clear of the slab", "SiH3*": "Si to 1 Co and 2 Si"}, "at_the_top": {"bonds_to_the_slab_Å": {"N5–Si(s)": [1.84], "Si10–Si(s)": [2.26], "Si10–Co(s)": [2.32], "H11–Co(s)": [1.57], "H11–Si(s)": [1.87]}, "own_bonds_Å": {"C1–N5": 1.44, "N5–C6": 1.45, "Si10–H11": 1.77, "Si10–H12": 1.49, "Si10–H13": 1.51}, "bader_charge_e": -0.95, "bader_charges_e": {"C1": 0.35, "N5": -1.37, "C6": 0.33, "Si10": 1.52}, "work_function_eV": {"the_layer_alone": 2.35, "with_it": 2.3}, "wavenumbers_cm-1": "83i 132 154 156 209 231 264 278 285 343 363 461 494 538 567 729 887 940 969 1047 1075 1111 1174 1227 1381 1406 1413 1425 1432 1453 1614 2051 2184 2824 2850 2870 2878 2982 3039", "to_the_nearest_spectators_Å": ["H13–H(l) 2.06", "H2–H(l) 2.11", "H2–H(l) 2.12"]}}, "notes": ["SiH3N(CH3)2* is bound differently on the clean face (N to 1 Si), so the two faces' values are of unlike states.", "Some of the clean face's values are from a cell of another width.", "The clean face's top is no saddle.", "In RPBE the reactant lies above the free molecule at this structure, so barriers and rates from that state mean little there."], "doubts": ["Some of these results are doubtful; see the notes after them."], "notes_on_the_results": {"doubts": ["In rev-vdW-DF2 1 of 4 starts of SiH3N(CH3)2* didn't stay as they were. The lowest of those became SiH2N(CH3)2* + H*, 0.61 eV above the given state, which may be short-lived.", "The clean face's top moves an atom of the slab by 0.89 Å, so it doesn't simply lie on the face as that was cut."]}, "run_times": ["a search for a fragment's layers with the learned potential PET-MAD (249 atoms): 7,604 s on 16 vCPUs (AMD EPYC).", "anneals by molecular dynamics, and relaxations with a learned potential, and not DFT (204 atoms): 134 s on one shared H100.", "relaxations with a learned potential, and not DFT (204 atoms): 2 s on one shared H100.", "rev-vdW-DF2 relaxation of a slab in our DFT code, 5 runs (204 atoms): 276 to 642 s each on 16 vCPUs (AMD EPYC).", "rev-vdW-DF2 single point on a slab in our DFT code, with a search for lower electronic states, 3 runs (204 to 217 atoms): 404 to 492 s each on 32 vCPUs (AMD EPYC, Intel Xeon).", "a search for a fragment's poses with the learned potential PET-MAD (157 atoms): 1,300 s on 16 vCPUs (Intel Xeon).", "a search for a step's saddles with the learned potential PET-MAD, 2 runs (157 to 217 atoms): 6,100 to 6,371 s each on 16 vCPUs (AMD EPYC, Intel Xeon).", "a search for a fragment's poses among spectators with the learned potential PET-MAD (217 atoms): 3,018 s on 16 vCPUs (AMD EPYC).", "rev-vdW-DF2 search for a saddle and its ends in our DFT code, with the learned potential PET-MAD choosing the steps (217 atoms): 1,612 s on 16 vCPUs (AMD EPYC).", "r²SCAN+rVV10 single point on a slab in our DFT code, with a search for lower electronic states, 2 runs (204 to 217 atoms): 178 to 180 s each on 32 vCPUs (AMD EPYC).", "optB88-vdW single point on a slab in our DFT code, with a search for lower electronic states, 2 runs (204 to 217 atoms): 84 to 166 s each on 32 vCPUs (AMD EPYC, Intel Xeon).", "RPBE single point on a slab in our DFT code, with a search for lower electronic states, 2 runs (204 to 217 atoms): 52 to 53 s each on 32 vCPUs (AMD EPYC).", "rev-vdW-DF2 single point on a slab in our DFT code, with a search for lower electronic states (204 atoms): 98 s on 16 vCPUs (Intel Xeon).", "rev-vdW-DF2 force constants of an adsorbate by finite differences in our DFT code, 3 runs (217 atoms): 624 to 1,243 s each on 16 vCPUs (AMD EPYC, Intel Xeon)."]}